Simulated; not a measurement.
{"formula": "SiC", "space_group": "F-43m", "property": "the optical frequencies, with the atoms that move in each", "method": {"name": "lattice dynamics at Γ, starting from the crystal as relaxed in revPBE", "program": "our DFT code", "run_in": "revPBE", "as_run": ["Our DFT code calculated the vibrations at Γ by perturbation theory in revPBE, for the relaxed crystal."], "in_general": "The harmonic frequencies at the zone centre of the primitive cell are calculated in the ground state's own method and magnetic order, for a metal or an insulator. They leave out the longitudinal shift, anharmonicity and the rest of the zone, so they can't show that a crystal is stable. Against 15 or more crystals' measurements, r²SCAN's and HSE06's highest frequency was typically 2 or 3% off, more if soft. Our DFT code gives the force constants, or VASP the forces on displaced atoms, from which our own scripts take them. The scripts impose the crystal's symmetry and the acoustic sum rule, and find the modes."}, "notes": ["Our DFT code calculated the vibrations at Γ by perturbation theory in revPBE, for the relaxed crystal."], "values": {"lowest_optical_vibration_at_Γ_in_cm⁻¹": 769, "highest_vibration_at_Γ_without_the_longitudinal_shift_in_cm⁻¹": 769}, "structure": {"cell": {"a": 4.396}, "sites": [["Si", "4a", 0, 0, 0], ["C", "4c", 0.25, 0.25, 0.25]], "relaxed_in": "revPBE", "starting_structure": "a measured one from the Crystallography Open Database"}, "notes_on_the_results": {"notes": ["Optical vibrations at Γ in cm⁻¹: 769 (×3). Its kinetic energy is 70% C and 30% Si. In a polar crystal these are the transverse frequencies.", "Each element's frequency in cm⁻¹, if one of its atoms moved in every primitive cell, all in step, with the other atoms held, as a root mean square over sites and directions: Si 421 and C 643. That leaves out the forces between an atom and its own copies, the nearest 3.1 Å away, so an atom that moved alone could be far faster. The root mean square of all the frequencies at Γ, with the three acoustic ones as zero, is 543 cm⁻¹."]}, "run_times": {"this_calculation": ["Our DFT code, revPBE DFPT Γ-point phonons with their ground state (2 atoms, 432 k-points): 10 s on 4 vCPUs (Intel Xeon)."]}}